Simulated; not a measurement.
{"formula": "PdSe2Cl2", "space_group": "C2/m", "property": "refractive index and optical absorption", "method": {"name": "r²SCAN+rVV10 by independent particles, moved to HSE06's gap, without excitons, local fields, phonons or spin–orbit coupling", "program": "dft", "known_error": "In our tests on 54 crystals with direct gaps over 1.2 eV, it missed the refractive index measured below the gap by 3% on average, while Abbe numbers were about a quarter too high, and absorption near the edge was often only half the measured."}, "notes": ["Local fields would lower the index and the absorption most for light polarised perpendicular to its layers. In our tests on four layered semiconductors, that index less the one within the layers was 0.2 to 0.6 too high, so a large birefringence may be half the real one, and a small one many times too small or of the wrong sign.", "The onsets share the error of HSE06's gap. We have no test on such crystals, and in our tests on nine compounds of Pd, Pt or Ir without moments, none an oxide, fluoride or chloride, HSE06 missed the measured gap by 0.3 eV on average, either way.", "Coordinates of k are in the reciprocal axes of the conventional cell."], "caution": "Some of these results are doubtful; see the notes after them.", "structure": {"cell": {"a": 13.167, "b": 3.75, "c": 4.615, "beta": 98.31}, "sites": [["Pd", "2a", 0, 0, 0], ["Se", "4i", 0.436, 0, 0.2942], ["Cl", "4i", 0.1658, 0, 0.2512]], "relaxed_in": "r²SCAN+rVV10", "starting_structure": "a calculated one from the Alexandria database"}, "values": {"refractive_index_at_long_wavelengths": 4.21, "electronic_permittivity": 17.8, "refractive_index_at_589_nm": 2.83, "refractive_index_at_589_nm_by_polarisation": {"along b": 2.81, "at 7° from c": 3.03, "nearly perpendicular to the bc plane": 3.34}, "birefringence_at_long_wavelengths": 1.889, "birefringence_at_589_nm": 0.534, "abbe_number": null, "onset_of_direct_absorption_at_1_per_μm_eV": 0.67, "onset_above_band_gap_eV": 0.1, "onset_of_direct_absorption_at_10_per_μm_eV": 1.03, "direct_absorption_at_589_nm_per_μm": 49, "efficiency_of_an_ideal_solar_cell_0.5_μm_thick_by_direct_absorption_percent": 17.0}, "ground_state": {"method": "r²SCAN+rVV10", "program": "dft", "energy_above_hull_meV_per_atom": 0, "magnetic_order": "none"}, "notes_on_the_results": {"notes": ["Every transition is moved up by 0.19 eV, which makes the least direct gap 0.65 eV, as in HSE06. The band gap in HSE06 is 0.57 eV, and without phonons nothing is absorbed between the two.", "The transition across r²SCAN+rVV10's least direct gap, at the zone-boundary point k = (0, 0, 0.5), is allowed: its Kane energy 2|p|²/m is 1.48 eV, as a mean over polarisations.", "Some polarisation reaches 1 per μm at 0.65 eV, and at 0.98 eV all of them do, a spread of 0.33 eV. The first polarisation lies along b and the last at 34° from a, 90° apart.", "Up to 8 eV, the mean ε₂, smoothed by 0.1 eV, has peaks of 22 at 1.7 eV and 2.0 at 7.0 eV.", "Light of 589 nm lies above the direct gap, so the index there is the real part of a complex one, which we haven't tested and which can change fast with the wavelength. The mean index doesn't rise from 656 nm to 486, where it is 3.01 and 2.23, so it has no Abbe number.", "Sunlight (AM1.5G) offers 63.8 mA/cm² above the band gap of 0.57 eV, of which a film 500 nm thick on a mirror, with no reflection at its front, absorbs 60.9 by direct transitions. With only the radiative loss of a perfect absorber with that gap, a film's efficiency would be 17.0%.", "Where absorption is strong near so narrow a direct gap, a small error in that gap changes the index greatly, even at long wavelengths. So the index, the permittivity and any birefringence may be far off.", "The remaining notes are on the crystal's structure and ground state.", "In r²SCAN+rVV10, a gap as narrow as this crystal's is often half the real one, or less."]}, "run_times": {"this_property": ["HSE06 single point with band energies (5 atoms, 144 k-points, bands at 7 k-points): 11 s on 16 vCPUs (AMD EPYC).", "HSE06 single point (5 atoms, 144 k-points): 20 s on 16 vCPUs (Intel Xeon).", "r²SCAN+rVV10 single point with independent-particle optics (5 atoms, 288 k-points, 59 bands, k·p interpolation between the k-points): 28 s on 4 vCPUs (AMD EPYC).", "r²SCAN+rVV10 single point with independent-particle optics (5 atoms, 288 k-points, 1 k-point for the optics, 12 empty bands): 13 s on 4 vCPUs (AMD EPYC).", "Together these used 11 vCPU-minutes."]}}